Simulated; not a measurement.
{"material": "In₀.₁₈₇₅Ga₀.₈₁₂₅N/GaN on GaN(10−10)", "family": "junctions of wurtzite nitrides and oxides", "design": {"substrate": "GaN", "face": "10-10", "first": "In0.1875Ga0.8125N", "second": "GaN"}, "junction": "In₀.₁₈₇₅Ga₀.₈₁₂₅N/GaN on GaN(10−10)", "substrate": "GaN", "face": "10-10", "method": "VASP 6.6.1, with our DFT code for larger cells. Each layer is strained to the substrate's lattice and relaxed in r²SCAN+rVV10. Its band edges are HSE06's, plus the shift that spin–orbit coupling gives the valence edge in r²SCAN. A superlattice of the two, relaxed in r²SCAN, lines them up. An alloy's conduction edge is the centre of its lowest unfolded valley. For the first layer, our DFT code then relaxed the small cell and several random ones of 256 atoms in r²SCAN+rVV10, under the same strain, and calculated their levels in HSE06. The random cells' mean edges take the place of the small cell's. They are lined up with that cell by the mean potential at their atoms. The two programs' energies are matched at the small cell's highest filled and lowest empty levels, and our DFT code's unfolded weights are scaled to match VASP's in the small cell. The superlattice, the spin–orbit shift and the structures that are shown are the small cell's.", "check_against_measurements": {"summary": "Against ten measured wurtzite junctions, all with GaN or ZnO as one side, changes in the barrier for holes were worse than predicting none. That comes from ScAlN on GaN, which missed a second-hand value (Jin et al., 2020, as quoted by Lonergan et al., 2026) by 0.79 eV. Our DFT code gives the same barrier within 0.01, and the cause is unchecked. Scandium was left out of these rules after that was seen. The other nine missed by 0.07 on average, where their measured barriers average only 0.11 and none is over 0.25, so they miss the bar too. Of four barriers for electrons, two came out at about half the measured value, and one at over twice it. Larger barriers are unchecked, and the gaps weren't scored.", "properties": {"barrier for electrons": {"bar": "missed, with only four measured junctions against the six needed, which were 0.18 eV off on barriers that average 0.33", "least_change_taken_as_resolved": "0.35 eV"}, "barrier for holes": {"bar": "missed, with an error in a change of 0.25 eV, or 0.09 without one junction with scandium, where predicting no change has 0.17 and the bar is half of that", "least_change_taken_as_resolved": "0.35 eV"}}, "failed": {"barrier for holes, counting one junction with scandium, which was then left out of the family": "an error in a change of 0.25 eV, against a bar of 0.09 and 0.17 for predicting no change"}}, "limits": "The atoms are at rest and the interfaces abrupt. Each layer is taken as coherent and uniform, whether or not it could be grown so. This method's gaps are mostly too small, by up to about 0.3 eV in cubic III–V compounds, 0.5 in cubic II–VI ones and 0.9 in ZnO, so it can close a narrow gap that is really open. In the first layer, the small cell lines indium up in a chain, which tends to lift and split its top valence levels. That is why the edges are from larger cells. The splitting and the structures that are shown, the superlattice's too, have the chain, and aren't the random alloy's. The random cells' standard errors are only from the scatter between them, and their edges aren't known to have converged with their size. The check against measurements was made without the larger cells, so it doesn't test that step.", "definition": "A barrier is the step in energy that a carrier meets in passing from the first layer into the second, as the mean of the superlattice's two interfaces. For electrons it is the second layer's conduction edge less the first's, and for holes the first layer's valence edge less the second's.", "barriers_eV": {"HSE06": {"electrons": 0.469, "holes": 0.174}, "HSE06 with spin–orbit coupling": {"electrons": 0.469, "holes": 0.168}}, "alignment_as_calculated": "of type I, with both carriers in the first layer, though its smaller barrier is near enough to zero for the method's error to change the type", "first_layer": {"material": "In0.1875Ga0.8125N", "cell": "one special quasirandom structure of 32 atoms, and 6 random cells of 256 for its edges", "unstrained_a_by_Vegards_law_A": 3.25, "mean_strain_in_plane_percent": -1.99, "strain_along_growth_axis_percent": 1.54, "mean_tensile_stress_in_plane_GPa": -7.5, "mean_bond_lengths_A": {"Ga–N": 1.946, "In–N": 2.093}, "band_gap_eV": {"HSE06": 2.581, "HSE06 with spin–orbit coupling": 2.585}, "standard_errors_of_the_random_cells_mean_eV": {"valence_edge": 0.005, "conduction_edge": 0.003, "gap": 0.007}, "small_cells_HSE06_valleys_above_its_own_conduction_edge_eV": {"Γ": [0.0], "U": [2.44, 2.61, 2.44], "M": [3.14, 3.75, 3.14], "K": [3.59]}, "small_cells_r2SCAN_splitting_of_top_two_valence_bands_by_strain_and_its_low_symmetry_eV": 0.2, "small_cells_own_highest_level_above_the_valence_edge_eV": 0.087, "structure_before_relaxing": {"cell_A": [[10.362, 0.0, 0.0], [0.0, 6.364, 0.0], [0.0, -3.182, 5.698]], "symbols": ["In", "N", "Ga", "N", "Ga", "N", "Ga", "N", "In", "N", "Ga", "N", "Ga", "N", "In", "N", "Ga", "N", "Ga", "N", "Ga", "N", "Ga", "N", "Ga", "N", "Ga", "N", "Ga", "N", "Ga", "N"], "positions_A": [[1.295, 0.0, 1.899], [3.238, 0.0, 1.899], [3.886, 1.591, 0.95], [0.648, 1.591, 0.95], [1.295, -1.591, 4.748], [3.238, -1.591, 4.748], [3.886, 0.0, 3.798], [0.648, 0.0, 3.798], [1.295, 3.182, 1.899], [3.238, 3.182, 1.899], [3.886, 4.773, 0.95], [0.648, 4.773, 0.95], [1.295, 1.591, 4.748], [3.238, 1.591, 4.748], [3.886, 3.182, 3.798], [0.648, 3.182, 3.798], [6.476, 0.0, 1.899], [8.419, 0.0, 1.899], [9.067, 1.591, 0.95], [5.829, 1.591, 0.95], [6.476, -1.591, 4.748], [8.419, -1.591, 4.748], [9.067, 0.0, 3.798], [5.829, 0.0, 3.798], [6.476, 3.182, 1.899], [8.419, 3.182, 1.899], [9.067, 4.773, 0.95], [5.829, 4.773, 0.95], [6.476, 1.591, 4.748], [8.419, 1.591, 4.748], [9.067, 3.182, 3.798], [5.829, 3.182, 3.798]]}, "structure_after_relaxing": {"cell_A": [[10.362, 0.0, 0.0], [0.0, 6.364, 0.0], [0.0, -3.182, 5.716]], "symbols": ["In", "N", "Ga", "N", "Ga", "N", "Ga", "N", "In", "N", "Ga", "N", "Ga", "N", "In", "N", "Ga", "N", "Ga", "N", "Ga", "N", "Ga", "N", "Ga", "N", "Ga", "N", "Ga", "N", "Ga", "N"], "positions_A": [[1.305, -0.0, 1.92], [3.43, -0.001, 1.929], [3.95, 1.596, 0.924], [0.519, 1.573, 0.819], [1.236, -1.576, 4.79], [3.187, -1.497, 4.851], [3.897, 0.0, 3.844], [0.591, 0.0, 3.893], [1.245, 3.182, 1.899], [3.355, 3.181, 1.801], [3.95, 4.766, 0.923], [0.518, 4.791, 0.819], [1.236, 1.576, 4.79], [3.187, 1.497, 4.851], [3.895, 3.182, 3.818], [0.616, 3.182, 3.905], [6.457, 0.0, 1.919], [8.404, 0.0, 1.939], [8.984, 1.582, 0.93], [5.893, 1.591, 0.918], [6.501, -1.58, 4.762], [8.419, -1.583, 4.771], [9.024, 0.001, 3.817], [5.846, -0.0, 3.806], [6.508, 3.181, 1.895], [8.449, 3.182, 1.926], [8.984, 4.782, 0.931], [5.894, 4.772, 0.918], [6.502, 1.58, 4.761], [8.419, 1.585, 4.771], [9.024, 3.183, 3.825], [6.003, 3.182, 3.786]]}}, "second_layer": {"material": "GaN", "cell": "four atoms", "unstrained_a_by_Vegards_law_A": 3.182, "mean_strain_in_plane_percent": 0.0, "strain_along_growth_axis_percent": -0.0, "mean_tensile_stress_in_plane_GPa": 0.0, "mean_bond_lengths_A": {"Ga–N": 1.947}, "band_gap_eV": {"HSE06": 3.224, "HSE06 with spin–orbit coupling": 3.222}, "HSE06_valleys_above_conduction_edge_eV": {"Γ": [-0.0], "U": [2.18, 2.18, 2.18], "K": [3.11], "M": [3.15, 3.15, 3.15]}, "r2SCAN_splitting_of_top_two_valence_bands_eV": 0.004, "structure_before_relaxing": {"cell_A": [[5.181, 0.0, 0.0], [0.0, 3.182, 0.0], [0.0, -1.591, 2.756]], "symbols": ["Ga", "N", "Ga", "N"], "positions_A": [[1.295, 0.0, 1.837], [3.238, 0.0, 1.837], [3.886, 1.591, 0.919], [0.648, 1.591, 0.919]]}, "structure_after_relaxing": {"cell_A": [[5.181, 0.0, 0.0], [0.0, 3.182, 0.0], [0.0, -1.591, 2.756]], "symbols": ["Ga", "N", "Ga", "N"], "positions_A": [[1.291, 0.0, 1.837], [3.243, 0.0, 1.837], [3.881, 1.591, 0.919], [0.652, 1.591, 0.919]]}}, "superlattice_before_relaxing": {"cell_A": [[10.362, 0.0, 0.0], [0.0, 6.364, 0.0], [0.0, 0.0, 22.454]], "symbols": ["In", "N", "Ga", "N", "Ga", "N", "Ga", "N", "In", "N", "Ga", "N", "Ga", "N", "In", "N", "Ga", "N", "Ga", "N", "Ga", "N", "Ga", "N", "Ga", "N", "Ga", "N", "Ga", "N", "Ga", "N", "In", "N", "Ga", "N", "Ga", "N", "Ga", "N", "In", "N", "Ga", "N", "Ga", "N", "In", "N", "Ga", "N", "Ga", "N", "Ga", "N", "Ga", "N", "Ga", "N", "Ga", "N", "Ga", "N", "Ga", "N", "Ga", "N", "Ga", "N", "Ga", "N", "Ga", "N", "Ga", "N", "Ga", "N", "Ga", "N", "Ga", "N", "Ga", "N", "Ga", "N", "Ga", "N", "Ga", "N", "Ga", "N", "Ga", "N", "Ga", "N", "Ga", "N", "Ga", "N", "Ga", "N", "Ga", "N", "Ga", "N", "Ga", "N", "Ga", "N", "Ga", "N", "Ga", "N", "Ga", "N", "Ga", "N", "Ga", "N", "Ga", "N", "Ga", "N", "Ga", "N", "Ga", "N", "Ga", "N"], "positions_A": [[1.305, 6.364, 1.92], [3.43, 6.363, 1.929], [3.95, 1.596, 0.924], [0.519, 1.573, 0.819], [1.236, 4.788, 4.79], [3.187, 4.867, 4.851], [3.897, 0.0, 3.844], [0.591, 0.0, 3.893], [1.245, 3.182, 1.899], [3.355, 3.181, 1.801], [3.95, 4.766, 0.923], [0.518, 4.791, 0.819], [1.236, 1.576, 4.79], [3.187, 1.497, 4.851], [3.895, 3.182, 3.818], [0.616, 3.182, 3.905], [6.457, 0.0, 1.919], [8.404, 0.0, 1.939], [8.984, 1.582, 0.93], [5.893, 1.591, 0.918], [6.501, 4.784, 4.762], [8.419, 4.781, 4.771], [9.024, 0.001, 3.817], [5.846, 6.364, 3.806], [6.508, 3.181, 1.895], [8.449, 3.182, 1.926], [8.984, 4.782, 0.931], [5.894, 4.772, 0.918], [6.502, 1.58, 4.761], [8.419, 1.585, 4.771], [9.024, 3.183, 3.825], [6.003, 3.182, 3.786], [1.305, 3.182, 7.635], [3.43, 3.181, 7.645], [3.95, 4.778, 6.639], [0.519, 4.755, 6.534], [1.236, 1.606, 10.505], [3.187, 1.685, 10.566], [3.897, 3.182, 9.559], [0.591, 3.182, 9.608], [1.245, 0.0, 7.614], [3.355, 6.363, 7.517], [3.95, 1.584, 6.639], [0.518, 1.609, 6.534], [1.236, 4.758, 10.505], [3.187, 4.679, 10.566], [3.895, 6.364, 9.533], [0.616, 0.0, 9.621], [6.457, 3.182, 7.635], [8.404, 3.182, 7.654], [8.984, 4.764, 6.646], [5.893, 4.773, 6.634], [6.501, 1.602, 10.477], [8.419, 1.599, 10.487], [9.024, 3.183, 9.533], [5.846, 3.182, 9.521], [6.508, 6.363, 7.611], [8.449, 6.364, 7.642], [8.984, 1.6, 6.646], [5.894, 1.59, 6.634], [6.502, 4.762, 10.477], [8.419, 4.767, 10.487], [9.024, 0.001, 9.541], [6.003, 0.0, 9.502], [1.291, 0.0, 13.268], [3.243, -0.0, 13.268], [3.881, 1.591, 12.35], [0.652, 1.591, 12.35], [1.291, 4.773, 16.024], [3.243, 4.773, 16.024], [3.881, 6.364, 15.105], [0.652, 0.0, 15.105], [1.291, 3.182, 18.78], [3.243, 3.182, 18.78], [3.881, 4.773, 17.861], [0.652, 4.773, 17.861], [1.291, 1.591, 21.535], [3.243, 1.591, 21.535], [3.881, 3.182, 20.617], [0.652, 3.182, 20.617], [1.291, 3.182, 13.268], [3.243, 3.182, 13.268], [3.881, 4.773, 12.35], [0.652, 4.773, 12.35], [1.291, 1.591, 16.024], [3.243, 1.591, 16.024], [3.881, 3.182, 15.105], [0.652, 3.182, 15.105], [1.291, 0.0, 18.78], [3.243, -0.0, 18.78], [3.881, 1.591, 17.861], [0.652, 1.591, 17.861], [1.291, 4.773, 21.535], [3.243, 4.773, 21.535], [3.881, 6.364, 20.617], [0.652, -0.0, 20.617], [6.472, 0.0, 13.268], [8.424, -0.0, 13.268], [9.062, 1.591, 12.35], [5.833, 1.591, 12.35], [6.472, 4.773, 16.024], [8.424, 4.773, 16.024], [9.062, 6.364, 15.105], [5.833, 0.0, 15.105], [6.472, 3.182, 18.78], [8.424, 3.182, 18.78], [9.062, 4.773, 17.861], [5.833, 4.773, 17.861], [6.472, 1.591, 21.535], [8.424, 1.591, 21.535], [9.062, 3.182, 20.617], [5.833, 3.182, 20.617], [6.472, 3.182, 13.268], [8.424, 3.182, 13.268], [9.062, 4.773, 12.35], [5.833, 4.773, 12.35], [6.472, 1.591, 16.024], [8.424, 1.591, 16.024], [9.062, 3.182, 15.105], [5.833, 3.182, 15.105], [6.472, 0.0, 18.78], [8.424, -0.0, 18.78], [9.062, 1.591, 17.861], [5.833, 1.591, 17.861], [6.472, 4.773, 21.535], [8.424, 4.773, 21.535], [9.062, 6.364, 20.617], [5.833, -0.0, 20.617]]}, "superlattice_after_relaxing": {"cell_A": [[10.362, 0.0, 0.0], [0.0, 6.364, 0.0], [0.0, 0.0, 22.454]], "symbols": ["In", "N", "Ga", "N", "Ga", "N", "Ga", "N", "In", "N", "Ga", "N", "Ga", "N", "In", "N", "Ga", "N", "Ga", "N", "Ga", "N", "Ga", "N", "Ga", "N", "Ga", "N", "Ga", "N", "Ga", "N", "In", "N", "Ga", "N", "Ga", "N", "Ga", "N", "In", "N", "Ga", "N", "Ga", "N", "In", "N", "Ga", "N", "Ga", "N", "Ga", "N", "Ga", "N", "Ga", "N", "Ga", "N", "Ga", "N", "Ga", "N", "Ga", "N", "Ga", "N", "Ga", "N", "Ga", "N", "Ga", "N", "Ga", "N", "Ga", "N", "Ga", "N", "Ga", "N", "Ga", "N", "Ga", "N", "Ga", "N", "Ga", "N", "Ga", "N", "Ga", "N", "Ga", "N", "Ga", "N", "Ga", "N", "Ga", "N", "Ga", "N", "Ga", "N", "Ga", "N", "Ga", "N", "Ga", "N", "Ga", "N", "Ga", "N", "Ga", "N", "Ga", "N", "Ga", "N", "Ga", "N", "Ga", "N", "Ga", "N"], "positions_A": [[1.3, 6.364, 1.911], [3.423, 6.364, 1.946], [3.956, 1.575, 0.921], [0.534, 1.57, 0.776], [1.247, 4.788, 4.8], [3.195, 4.861, 4.847], [3.901, -0.0, 3.851], [0.601, -0.0, 3.898], [1.239, 3.182, 1.878], [3.35, 3.182, 1.76], [3.956, 4.789, 0.921], [0.534, 4.794, 0.776], [1.247, 1.576, 4.8], [3.195, 1.503, 4.847], [3.89, 3.182, 3.789], [0.632, 3.182, 3.903], [6.47, 0.0, 1.953], [8.421, 0.0, 1.962], [8.995, 1.579, 0.949], [5.898, 1.591, 0.972], [6.505, 4.782, 4.772], [8.426, 4.778, 4.78], [9.035, 0.0, 3.834], [5.851, 6.364, 3.828], [6.52, 3.182, 1.926], [8.467, 3.182, 1.945], [8.995, 4.785, 0.949], [5.898, 4.773, 0.972], [6.505, 1.582, 4.772], [8.426, 1.586, 4.78], [9.038, 3.182, 3.838], [6.0, 3.182, 3.805], [1.305, 3.182, 7.671], [3.427, 3.182, 7.637], [3.949, 4.779, 6.639], [0.534, 4.757, 6.555], [1.247, 1.612, 10.561], [3.185, 1.7, 10.543], [3.907, 3.182, 9.541], [0.587, 3.182, 9.659], [1.247, -0.0, 7.657], [3.356, 6.364, 7.525], [3.949, 1.585, 6.639], [0.534, 1.607, 6.555], [1.247, 4.752, 10.561], [3.185, 4.664, 10.543], [3.904, 6.364, 9.545], [0.617, -0.0, 9.684], [6.463, 3.182, 7.623], [8.413, 3.182, 7.647], [8.997, 4.765, 6.648], [5.894, 4.775, 6.637], [6.503, 1.603, 10.458], [8.434, 1.599, 10.474], [9.024, 3.182, 9.52], [5.857, 3.182, 9.501], [6.513, 6.364, 7.605], [8.458, 6.364, 7.639], [8.997, 1.599, 6.648], [5.894, 1.589, 6.637], [6.503, 4.761, 10.458], [8.434, 4.765, 10.474], [9.025, 0.0, 9.535], [6.013, -0.0, 9.488], [1.286, -0.0, 13.279], [3.242, 0.0, 13.251], [3.872, 1.613, 12.351], [0.636, 1.594, 12.389], [1.286, 4.773, 16.017], [3.241, 4.776, 16.026], [3.878, 6.364, 15.097], [0.646, -0.0, 15.106], [1.286, 3.182, 18.751], [3.241, 3.182, 18.785], [3.881, 4.773, 17.863], [0.645, 4.772, 17.842], [1.281, 1.586, 21.481], [3.244, 1.577, 21.553], [3.871, 3.182, 20.632], [0.651, 3.182, 20.572], [1.286, 3.182, 13.29], [3.238, 3.182, 13.298], [3.872, 4.751, 12.351], [0.636, 4.77, 12.389], [1.286, 1.591, 16.017], [3.241, 1.588, 16.026], [3.882, 3.182, 15.119], [0.642, 3.182, 15.113], [1.286, 0.0, 18.746], [3.24, 0.0, 18.775], [3.881, 1.591, 17.863], [0.645, 1.592, 17.842], [1.281, 4.778, 21.481], [3.244, 4.787, 21.553], [3.876, 6.364, 20.611], [0.647, 0.0, 20.562], [6.461, -0.0, 13.233], [8.411, -0.0, 13.243], [9.053, 1.593, 12.327], [5.827, 1.592, 12.295], [6.468, 4.774, 16.014], [8.418, 4.774, 16.015], [9.054, 6.364, 15.089], [5.83, -0.0, 15.081], [6.466, 3.182, 18.789], [8.418, 3.182, 18.786], [9.055, 4.773, 17.859], [5.832, 4.773, 17.858], [6.469, 1.59, 21.555], [8.404, 1.59, 21.547], [9.06, 3.182, 20.629], [5.822, 3.182, 20.635], [6.463, 3.182, 13.239], [8.411, 3.182, 13.249], [9.053, 4.771, 12.327], [5.827, 4.772, 12.295], [6.468, 1.59, 16.014], [8.418, 1.59, 16.015], [9.053, 3.182, 15.094], [5.833, 3.182, 15.086], [6.468, 0.0, 18.786], [8.418, 0.0, 18.782], [9.055, 1.591, 17.859], [5.832, 1.591, 17.858], [6.468, 4.774, 21.555], [8.404, 4.774, 21.547], [9.059, 6.364, 20.625], [5.825, 0.0, 20.63]]}, "run_times": ["r²SCAN+rVV10 relaxation of the 32-atom cell in our DFT code (32 atoms): 20 s on 16 vCPUs (AMD EPYC).", "HSE06 levels of the 32-atom cell in our DFT code (32 atoms): 41 s on 16 vCPUs (AMD EPYC).", "r²SCAN+rVV10 relaxation of a random cell of 256 atoms in our DFT code, 6 runs (256 atoms): 172 to 393 s each on 32 vCPUs (AMD EPYC, Intel Xeon).", "HSE06 levels of a random cell of 256 atoms in our DFT code, 6 runs (256 atoms): 13 to 18 s each on one H200."]}